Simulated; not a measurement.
{"series": "SiC* → C* + Si*, on the clean faces of conductors", "what_changes": "the face", "about": "These values are gathered from the members' own records, and the series may have further members that aren't given here. A pair of members is compared in the methods that have both. The methods disagree on it if two put it in opposite orders, each by more than any stated margin, and it's otherwise too close to tell if one is within that margin. Signs are counted likewise. A percentage is null where the mean size is within the margin. Agreement between methods doesn't show that they're right.", "quantities": [{"quantity": "the reaction's energy, in eV", "methods_and_checks": ["Plane-wave PAW DFT. rev-vdW-DF2 made the structures and vibrations, from starts that learned potentials proposed, and r²SCAN+rVV10, optB88-vdW and RPBE are single points on those structures. optB88-vdW is close kin to rev-vdW-DF2, so their agreement shows little, and RPBE has no dispersion, so it binds large fragments too weakly. A star marks what is adsorbed. Each fragment is alone in its cell on a clean face, where a film that grows is crowded and rough. Energies are electronic, with no zero-point energy unless they say so. Against 9 binding energies of H, O and small molecules on Ru, Rh and Ir, derived from measurements, the mean absolute error was 0.33 eV (29% of the mean size) in rev-vdW-DF2, 0.49 (43%) in r²SCAN+rVV10, 0.33 (29%) in optB88-vdW and 0.29 (25%) in RPBE. In rev-vdW-DF2, all of them were too strong. RPBE's error is mostly that of NH₃ and two alkanes, which it binds too weakly or not at all. In rev-vdW-DF2, 7 differences between them of over 0.2 eV (0.61 on average) were 25% off, and 100% had the right sign. So rev-vdW-DF2 missed our pass mark (0.2 eV and 25%, with differences under 50% off and 85% right in sign). Trends between faces are barely tested. No measured case had a halogen, a precursor or a large ligand, or was on Mo or a compound. No measured case had B, Si, P, a bare cluster or a C–C scission, and the error in an energy of formation grows with each atom."], "members": [{"member": "Al₃Sc(111)", "note": "C* has an atom of C sunk below the slab's outer ones, and lies 0.60 eV in rev-vdW-DF2 under its lowest pose without that. Sites under a face weren't sought, so another face's or fragment's may have been missed.", "rev-vdW-DF2": -0.88, "r²SCAN+rVV10": -1.04, "optB88-vdW": -0.91, "RPBE": -0.71}, {"member": "Al₃Ta(110)", "rev-vdW-DF2": 1.28, "r²SCAN+rVV10": 1.32, "optB88-vdW": 1.32, "RPBE": 1.28}, {"member": "Al₃Ti(110)", "rev-vdW-DF2": 0.67, "r²SCAN+rVV10": 0.7, "optB88-vdW": 0.65, "RPBE": 0.63}, {"member": "C54-TiSi₂(111)", "note": "C* moves an atom of the slab by 1.31 Å, so it doesn't simply lie on the face as that was cut. Si* moves an atom of the slab by 0.77 Å, so it doesn't simply lie on the face as that was cut.", "rev-vdW-DF2": 0.58, "r²SCAN+rVV10": 0.58, "optB88-vdW": 0.52, "RPBE": 0.53}, {"member": "CoAl(110)", "rev-vdW-DF2": -0.78, "r²SCAN+rVV10": -0.94, "optB88-vdW": -0.73, "RPBE": -0.57}, {"member": "CoSi(100)", "note": "C* moves an atom of the slab by 0.83 Å, so it doesn't simply lie on the face as that was cut.", "rev-vdW-DF2": 0.63, "r²SCAN+rVV10": 0.74, "optB88-vdW": 0.63, "RPBE": 0.7}, {"member": "CoSi₂(111)", "note": "C* moves an atom of the slab by 1.04 Å, so it doesn't simply lie on the face as that was cut.", "rev-vdW-DF2": 0.48, "r²SCAN+rVV10": 0.56, "optB88-vdW": 0.48, "RPBE": 0.38}, {"member": "CsCl-type RuSi(110)", "rev-vdW-DF2": 0.24, "r²SCAN+rVV10": 0.17, "optB88-vdW": 0.3, "RPBE": 0.44}, {"member": "Ir(111)", "rev-vdW-DF2": -0.57, "r²SCAN+rVV10": -0.71, "optB88-vdW": -0.56, "RPBE": -0.49}, {"member": "Ir(211)", "rev-vdW-DF2": -0.86, "r²SCAN+rVV10": -0.96, "optB88-vdW": -0.88, "RPBE": -0.89}, {"member": "IrAl(110)", "rev-vdW-DF2": -0.25, "r²SCAN+rVV10": -0.37, "optB88-vdW": -0.19, "RPBE": -0.13}, {"member": "MnP-type RhSi(011)", "note": "SiC* moves an atom of the slab by 0.85 Å, so it doesn't simply lie on the face as that was cut.", "rev-vdW-DF2": 0.0, "r²SCAN+rVV10": -0.08, "optB88-vdW": 0.04, "RPBE": -0.31}, {"member": "Mo(110)", "rev-vdW-DF2": -0.35, "r²SCAN+rVV10": -0.41, "optB88-vdW": -0.32, "RPBE": -0.24}, {"member": "Mo(321)", "rev-vdW-DF2": 0.04, "r²SCAN+rVV10": 0.04, "optB88-vdW": 0.0, "RPBE": 0.04}, {"member": "Mo₃Si(110)", "rev-vdW-DF2": 0.44, "r²SCAN+rVV10": 0.49, "optB88-vdW": 0.51, "RPBE": 0.43}, {"member": "NbSi₂(10-12)", "rev-vdW-DF2": 0.89, "r²SCAN+rVV10": 1.0, "optB88-vdW": 0.84, "RPBE": 0.85}, {"member": "NiAl(110)", "rev-vdW-DF2": -0.05, "r²SCAN+rVV10": -0.15, "optB88-vdW": -0.03, "RPBE": 0.02}, {"member": "NiSi₂(111)", "rev-vdW-DF2": 0.21, "r²SCAN+rVV10": 0.53, "optB88-vdW": 0.1, "RPBE": 0.01}, {"member": "PtSi(011)", "rev-vdW-DF2": 0.85, "r²SCAN+rVV10": 0.63, "optB88-vdW": 0.89, "RPBE": 0.63}, {"member": "Rh(111)", "rev-vdW-DF2": -0.47, "r²SCAN+rVV10": -0.6, "optB88-vdW": -0.46, "RPBE": -0.39}, {"member": "Rh(211)", "rev-vdW-DF2": -1.0, "r²SCAN+rVV10": -1.1, "optB88-vdW": -0.94, "RPBE": -0.94}, {"member": "RhAl(110)", "rev-vdW-DF2": 0.34, "r²SCAN+rVV10": 0.34, "optB88-vdW": 0.36, "RPBE": 0.51}, {"member": "Ru(0001)", "rev-vdW-DF2": -0.31, "r²SCAN+rVV10": -0.44, "optB88-vdW": -0.31, "RPBE": -0.24}, {"member": "Ru(10-15)", "rev-vdW-DF2": -0.95, "r²SCAN+rVV10": -1.1, "optB88-vdW": -0.91, "RPBE": -0.97}, {"member": "RuAl(100)", "rev-vdW-DF2": 0.32, "r²SCAN+rVV10": 0.53, "optB88-vdW": 0.25, "RPBE": -0.06}, {"member": "TaSi₂(10-12)", "note": "C* moves an atom of the slab by 0.83 Å, so it doesn't simply lie on the face as that was cut.", "rev-vdW-DF2": 0.96, "r²SCAN+rVV10": 1.06, "optB88-vdW": 0.88, "RPBE": 0.92}, {"member": "tetragonal MoSi₂(112)", "note": "SiC* moves distant atoms of the slab by up to 0.53 Å, so its energy may include a change of the face itself. C* moves distant atoms of the slab by up to 0.43 Å, so its energy may include a change of the face itself.", "rev-vdW-DF2": 0.76, "r²SCAN+rVV10": 0.82, "optB88-vdW": 0.81, "RPBE": 0.72}, {"member": "tetragonal WSi₂(112)", "note": "SiC* moves distant atoms of the slab by up to 0.51 Å, so its energy may include a change of the face itself. C* moves distant atoms of the slab by up to 0.41 Å, so its energy may include a change of the face itself.", "rev-vdW-DF2": 0.72, "r²SCAN+rVV10": 0.79, "optB88-vdW": 0.77, "RPBE": 0.68}, {"member": "γ-TiAl(110)", "rev-vdW-DF2": 0.55, "r²SCAN+rVV10": 0.52, "optB88-vdW": 0.53, "RPBE": 0.57}, {"member": "δ-Ni₂Si(100)", "note": "SiC* moves an atom of the slab by 0.78 Å, so it doesn't simply lie on the face as that was cut. Si* moves an atom of the slab by 0.76 Å, so it doesn't simply lie on the face as that was cut.", "rev-vdW-DF2": -0.02, "r²SCAN+rVV10": -0.05, "optB88-vdW": -0.01, "RPBE": -0.15}, {"member": "θ-CuAl₂(001)", "rev-vdW-DF2": -0.41, "r²SCAN+rVV10": -0.43, "optB88-vdW": -0.38, "RPBE": -0.54}], "agreement": {"margin": 0.05, "all methods but RPBE": {"on_each_member's_sign": {"agree": 27, "disagree": 0, "too_close_to_tell": 4}, "on_each_pair's_order": {"agree": 416, "disagree": 7, "too_close_to_tell": 42}}, "all methods": {"on_each_member's_sign": {"agree": 25, "disagree": 1, "too_close_to_tell": 5}, "on_each_pair's_order": {"agree": 398, "disagree": 21, "too_close_to_tell": 46}}, "r²SCAN+rVV10 against rev-vdW-DF2": {"on_each_member's_sign": {"agree": 27, "disagree": 0, "too_close_to_tell": 4}, "on_each_pair's_order": {"agree": 426, "disagree": 5, "too_close_to_tell": 34}, "mean_difference": -0.02, "mean_absolute_difference_as_percent_of_the_mean_size": 17.7, "mean_absolute_difference_in_changes_between_members_as_percent_of_their_mean_size": 18.1}, "optB88-vdW against rev-vdW-DF2": {"on_each_member's_sign": {"agree": 27, "disagree": 0, "too_close_to_tell": 4}, "on_each_pair's_order": {"agree": 436, "disagree": 0, "too_close_to_tell": 29}, "mean_difference": 0.00613, "mean_absolute_difference_as_percent_of_the_mean_size": 7.1, "mean_absolute_difference_in_changes_between_members_as_percent_of_their_mean_size": 7.1}, "RPBE against rev-vdW-DF2": {"on_each_member's_sign": {"agree": 25, "disagree": 1, "too_close_to_tell": 5}, "on_each_pair's_order": {"agree": 423, "disagree": 13, "too_close_to_tell": 29}, "mean_difference": -0.0113, "mean_absolute_difference_as_percent_of_the_mean_size": 19.0, "mean_absolute_difference_in_changes_between_members_as_percent_of_their_mean_size": 20.9}}}, {"quantity": "the barrier, as the rise from the reactants to the highest of them, the top and the products, in eV", "methods_and_checks": ["Plane-wave PAW DFT. rev-vdW-DF2 made the structures and vibrations, from starts that learned potentials proposed, and r²SCAN+rVV10, optB88-vdW and RPBE are single points on those structures. optB88-vdW is close kin to rev-vdW-DF2, so their agreement shows little, and RPBE has no dispersion, so it binds large fragments too weakly. A star marks what is adsorbed. Each fragment is alone in its cell on a clean face, where a film that grows is crowded and rough. Energies are electronic, with no zero-point energy unless they say so. Against 15 barriers of small molecules on Ru, Rh, Ir and NiAl, derived from measurements (three are those of functionals that match molecular beams, one of them RPBE), the mean absolute error was 0.41 eV (46% of the mean size) in rev-vdW-DF2, 0.50 (55%) in r²SCAN+rVV10, 0.35 (39%) in optB88-vdW and 0.16 (18%) in RPBE. On average rev-vdW-DF2 put the 7 from the gas 0.56 eV (77%) too low, the 5 splittings on the surface 0.29 eV (31%) too low and the 3 recombinations 0.28 eV (22%) too high. In rev-vdW-DF2, 29 differences between them of over 0.2 eV (0.87 on average) were 58% off, and 86% had the right sign. So rev-vdW-DF2 missed our pass mark (0.2 eV and 25%, with differences under 50% off and 85% right in sign). RPBE met it. Trends between faces are barely tested. No measured case had a halogen, a precursor or a large ligand, or was on Mo or a silicide. No measured case had B, Si, P, a bare cluster or a C–C scission, and the error in an energy of formation grows with each atom."], "members": [{"member": "Al₃Sc(111)", "note": "C* has an atom of C sunk below the slab's outer ones, and lies 0.60 eV in rev-vdW-DF2 under its lowest pose without that. Sites under a face weren't sought, so another face's or fragment's may have been missed.", "rev-vdW-DF2": 0.57, "r²SCAN+rVV10": 0.47, "optB88-vdW": 0.57, "RPBE": 0.78}, {"member": "Al₃Ta(110)", "rev-vdW-DF2": 1.29, "r²SCAN+rVV10": 1.37, "optB88-vdW": 1.32, "RPBE": 1.29}, {"member": "Al₃Ti(110)", "rev-vdW-DF2": 1.02, "r²SCAN+rVV10": 1.16, "optB88-vdW": 1.0, "RPBE": 1.05}, {"member": "C54-TiSi₂(111)", "note": "C* moves an atom of the slab by 1.31 Å, so it doesn't simply lie on the face as that was cut. Si* moves an atom of the slab by 0.77 Å, so it doesn't simply lie on the face as that was cut.", "rev-vdW-DF2": 1.25, "r²SCAN+rVV10": 1.37, "optB88-vdW": 1.18, "RPBE": 1.26}, {"member": "CoAl(110)", "rev-vdW-DF2": 0.37, "r²SCAN+rVV10": 0.39, "optB88-vdW": 0.42, "RPBE": 0.41}, {"member": "CoSi(100)", "note": "C* moves an atom of the slab by 0.83 Å, so it doesn't simply lie on the face as that was cut.", "rev-vdW-DF2": 0.95, "r²SCAN+rVV10": 1.05, "optB88-vdW": 0.98, "RPBE": 0.9}, {"member": "CoSi₂(111)", "note": "C* moves an atom of the slab by 1.04 Å, so it doesn't simply lie on the face as that was cut.", "rev-vdW-DF2": 1.02, "r²SCAN+rVV10": 1.15, "optB88-vdW": 0.98, "RPBE": 1.0}, {"member": "CsCl-type RuSi(110)", "rev-vdW-DF2": 0.61, "r²SCAN+rVV10": 0.53, "optB88-vdW": 0.67, "RPBE": 0.71}, {"member": "Ir(111)", "rev-vdW-DF2": 0.21, "r²SCAN+rVV10": 0.23, "optB88-vdW": 0.2, "RPBE": 0.24}, {"member": "Ir(211)", "rev-vdW-DF2": 0.39, "r²SCAN+rVV10": 0.42, "optB88-vdW": 0.31, "RPBE": 0.3}, {"member": "IrAl(110)", "rev-vdW-DF2": 0.51, "r²SCAN+rVV10": 0.49, "optB88-vdW": 0.55, "RPBE": 0.62}, {"member": "MnP-type RhSi(011)", "note": "SiC* moves an atom of the slab by 0.85 Å, so it doesn't simply lie on the face as that was cut.", "rev-vdW-DF2": 0.34, "r²SCAN+rVV10": 0.37, "optB88-vdW": 0.42, "RPBE": 0.1}, {"member": "Mo(110)", "rev-vdW-DF2": 0.3, "r²SCAN+rVV10": 0.3, "optB88-vdW": 0.31, "RPBE": 0.3}, {"member": "Mo(321)", "rev-vdW-DF2": 0.65, "r²SCAN+rVV10": 0.76, "optB88-vdW": 0.59, "RPBE": 0.67}, {"member": "Mo₃Si(110)", "rev-vdW-DF2": 0.87, "r²SCAN+rVV10": 0.95, "optB88-vdW": 0.9, "RPBE": 0.85}, {"member": "NbSi₂(10-12)", "rev-vdW-DF2": 1.36, "r²SCAN+rVV10": 1.58, "optB88-vdW": 1.39, "RPBE": 1.28}, {"member": "NiAl(110)", "rev-vdW-DF2": 0.76, "r²SCAN+rVV10": 0.76, "optB88-vdW": 0.75, "RPBE": 0.78}, {"member": "NiSi₂(111)", "note": "The top moves an atom of the slab by 0.95 Å, so it doesn't simply lie on the face as that was cut.", "rev-vdW-DF2": 0.91, "r²SCAN+rVV10": 1.09, "optB88-vdW": 0.91, "RPBE": 0.99}, {"member": "PtSi(011)", "rev-vdW-DF2": 1.21, "r²SCAN+rVV10": 1.26, "optB88-vdW": 1.27, "RPBE": 1.11}, {"member": "Rh(111)", "rev-vdW-DF2": 0.2, "r²SCAN+rVV10": 0.22, "optB88-vdW": 0.2, "RPBE": 0.22}, {"member": "Rh(211)", "rev-vdW-DF2": 0.44, "r²SCAN+rVV10": 0.55, "optB88-vdW": 0.44, "RPBE": 0.49}, {"member": "RhAl(110)", "note": "On a rigid slab the saddle has no imaginary mode, so its lowest one is left out of the rates.", "rev-vdW-DF2": 0.76, "r²SCAN+rVV10": 0.79, "optB88-vdW": 0.78, "RPBE": 0.91}, {"member": "Ru(0001)", "rev-vdW-DF2": 0.35, "r²SCAN+rVV10": 0.37, "optB88-vdW": 0.35, "RPBE": 0.39}, {"member": "Ru(10-15)", "rev-vdW-DF2": 0.13, "r²SCAN+rVV10": 0.14, "optB88-vdW": 0.13, "RPBE": 0.16}, {"member": "RuAl(100)", "rev-vdW-DF2": 0.97, "r²SCAN+rVV10": 1.14, "optB88-vdW": 0.97, "RPBE": 0.74}, {"member": "TaSi₂(10-12)", "note": "C* moves an atom of the slab by 0.83 Å, so it doesn't simply lie on the face as that was cut. On a rigid slab the saddle has no imaginary mode, so its lowest one is left out of the rates. The top moves an atom of the slab by 0.79 Å, so it doesn't simply lie on the face as that was cut.", "rev-vdW-DF2": 1.23, "r²SCAN+rVV10": 1.39, "optB88-vdW": 1.18, "RPBE": 1.22}, {"member": "tetragonal MoSi₂(112)", "note": "SiC* moves distant atoms of the slab by up to 0.53 Å, so its energy may include a change of the face itself. C* moves distant atoms of the slab by up to 0.43 Å, so its energy may include a change of the face itself. The top moves distant atoms of the slab by up to 0.53 Å, so its energy may include a change of the face itself.", "rev-vdW-DF2": 1.1, "r²SCAN+rVV10": 1.24, "optB88-vdW": 1.14, "RPBE": 1.11}, {"member": "tetragonal WSi₂(112)", "note": "SiC* moves distant atoms of the slab by up to 0.51 Å, so its energy may include a change of the face itself. C* moves distant atoms of the slab by up to 0.41 Å, so its energy may include a change of the face itself. The top moves distant atoms of the slab by up to 0.5 Å, so its energy may include a change of the face itself.", "rev-vdW-DF2": 1.07, "r²SCAN+rVV10": 1.21, "optB88-vdW": 1.1, "RPBE": 1.08}, {"member": "γ-TiAl(110)", "rev-vdW-DF2": 0.69, "r²SCAN+rVV10": 0.74, "optB88-vdW": 0.66, "RPBE": 0.75}, {"member": "δ-Ni₂Si(100)", "note": "SiC* moves an atom of the slab by 0.78 Å, so it doesn't simply lie on the face as that was cut. Si* moves an atom of the slab by 0.76 Å, so it doesn't simply lie on the face as that was cut.", "rev-vdW-DF2": 0.33, "r²SCAN+rVV10": 0.3, "optB88-vdW": 0.37, "RPBE": 0.33}, {"member": "θ-CuAl₂(001)", "note": "On a rigid slab the saddle has no imaginary mode, so its lowest one is left out of the rates.", "rev-vdW-DF2": 0.54, "r²SCAN+rVV10": 0.6, "optB88-vdW": 0.58, "RPBE": 0.66}], "agreement": {"margin": 0.05, "all methods but RPBE": {"on_each_member's_sign": {"agree": 31, "disagree": 0}, "on_each_pair's_order": {"agree": 403, "disagree": 7, "too_close_to_tell": 55}}, "all methods": {"on_each_member's_sign": {"agree": 31, "disagree": 0}, "on_each_pair's_order": {"agree": 386, "disagree": 23, "too_close_to_tell": 56}}, "r²SCAN+rVV10 against rev-vdW-DF2": {"on_each_member's_sign": {"agree": 31, "disagree": 0}, "on_each_pair's_order": {"agree": 416, "disagree": 3, "too_close_to_tell": 46}, "mean_difference": 0.0642, "mean_absolute_difference_as_percent_of_the_mean_size": 10.9, "mean_absolute_difference_in_changes_between_members_as_percent_of_their_mean_size": 20.4}, "optB88-vdW against rev-vdW-DF2": {"on_each_member's_sign": {"agree": 31, "disagree": 0}, "on_each_pair's_order": {"agree": 418, "disagree": 1, "too_close_to_tell": 46}, "mean_difference": 0.0071, "mean_absolute_difference_as_percent_of_the_mean_size": 4.3, "mean_absolute_difference_in_changes_between_members_as_percent_of_their_mean_size": 10.4}, "RPBE against rev-vdW-DF2": {"on_each_member's_sign": {"agree": 31, "disagree": 0}, "on_each_pair's_order": {"agree": 404, "disagree": 8, "too_close_to_tell": 53}, "mean_difference": 0.00968, "mean_absolute_difference_as_percent_of_the_mean_size": 8.8, "mean_absolute_difference_in_changes_between_members_as_percent_of_their_mean_size": 22.9}}}]}